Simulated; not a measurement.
{"material": "P6₃/mmc NbSe₂(0001) on P6₃/mmc ZrNi₃(0001)", "family": "joints between two conductors", "design": {"substrate": "ZrNi3", "film": "NbSe2", "fit": 1}, "method": "One abrupt interface between two stoichiometric slabs in vacuum, at 0 K, with the film strained to the substrate. Indices are on the axes of each space group's standard setting. Each crystal was relaxed beforehand in r²SCAN+rVV10 in VASP. The learned potential PET-MAD ranked its faces and endings, and with D3 chose the arrangement, and but for magnetic metals and some other magnets set the film's thinning and inner displacements and each slab's far face, which DFT holds as they are. r²SCAN+rVV10 in our DFT code (PAW, 480 eV, dipole correction) relaxed up to 6 Å on each side of the interface, and the same atoms of each slab alone, for up to three pairs of endings. The values are those of the pair with the highest work of separation less the cost of its two cuts, which is the potential's less what the bare slabs gain in DFT.", "check_against_measurements": {"summary": "The works were compared with published values for 30 pairs. The 6 pairs of solid elements, whose values rest on estimated surface energies, were 0.27 J/m² off (root mean square), but the 24 of a metal on a carbide, nitride or boride, mostly measured as liquid drops and then raised by 28% (the median by which the solid metals' calculated surface energies exceed their liquids' measured surface tensions), were 1.3 J/m² too high on average, and their differences hardly beat predicting none (1.15 against 1.26 J/m²). The work functions of 41 faces, nearly all of elements, were 0.31 eV off, and 0.11 eV too low on average. Works between other compounds, and the distance, are unchecked. About a fifth of the library was added after this comparison: most of its magnets, ordered alloys and semimetals, every crystal of over 24 atoms, and those with Pr, Nd or a noble gas.", "properties": {"work of separation": {"bar": "missed, with an error in a change of 1.18 J/m², against a bar of 0.45 and 1.44 for predicting no change", "least_change_taken_as_resolved": "1.45 J/m²"}, "contact potential": {"bar": "missed, with an error in a change of 0.41 eV, against a bar of 0.30 and 0.82 for predicting no change", "least_change_taken_as_resolved": "0.45 eV"}}}, "warnings": ["Nothing tests how far the two crystals would react in time, or whether this interface could be grown. Other faces, endings or oxygen contents can give very different values."], "substrate": {"formula": "ZrNi3", "space_group": "P6_3/mmc", "lattice_lengths_A": [5.248, 5.248, 4.263], "face": "(0001)", "cells_in_the_ending": 1, "outer_planes_before_relaxing": "ZrNi₃, ZrNi₃ at 2.1 Å", "on_the_relaxed_bare_face": "each element's outermost atom lies at a depth of 0.0 Å for Zr and 0.0 Å for Ni", "bare_work_function_eV": 4.7}, "film": {"formula": "NbSe2", "space_group": "P6_3/mmc", "lattice_lengths_A": [3.467, 3.467, 12.687], "face": "(0001)", "cells_in_the_ending": 1, "outer_planes_before_relaxing": "Se, Nb at 1.7 Å", "on_the_relaxed_bare_face": "each element's outermost atom lies at a depth of 0.0 Å for Se and 1.7 Å for Nb", "note": "The lattice lengths are the unstrained crystal's, and the bare levels the strained film's.", "bare_work_function_eV": 5.75}, "fit": "7 cells of NbSe₂(0001) on 3 of ZrNi₃(0001), with [5-4-10] along [1-100], in 71.6 Å² and 114 atoms; the film is strained by −0.9% and −0.9% in the plane and +0.6% along its normal", "values": {"work_of_separation_J_per_m2": 2.16, "shortest_distance_across_A": 2.36, "contact_potential_eV": 1.05}, "standard_errors": {}, "definitions": {"work_of_separation_J_per_m2": "The energy to part the interface into two relaxed slabs, with the film still strained.", "shortest_distance_across_A": "The shortest distance between an atom of the substrate and one of the film.", "contact_potential_eV": "The film's work function less the substrate's, on the bare faces that join."}, "search": ["the learned potential PET-MAD, with D3's dispersion, relaxed 32 placings, and has a work of separation of 2.38 J/m² for this one", "ZrNi₃ ends, before relaxing and in one cell of its face, in ZrNi₃, ZrNi₃ at 2.1 Å", "NbSe₂ ends, before relaxing and in one cell of its face, in Se, Nb at 1.7 Å"], "other_endings": [], "bonding": "shortest distance across 2.36 Å (Se–Ni, the film's atom first); contacts within 1.17 times their covalent radii and 0.7 Å of both atoms' shortest: Se–Ni 15.4 per nm² at 2.36–2.83 Å, Se–Zr 9.8 per nm² at 2.62–2.90 Å", "structure": {"cell_A": [[0.0, 9.09, 0.0], [-7.872, -4.545, 0.0], [0.0, 0.0, 35.84]], "symbols": "Zr Ni Ni Ni Zr Ni Ni Ni Zr Ni Ni Ni Zr Ni Ni Ni Zr Ni Ni Ni Zr Ni Ni Ni Zr Ni Ni Ni Zr Ni Ni Ni Zr Ni Ni Ni Zr Ni Ni Ni Zr Ni Ni Ni Zr Ni Ni Ni Zr Ni Ni Ni Zr Ni Ni Ni Zr Ni Ni Ni Zr Ni Ni Ni Zr Ni Ni Ni Zr Ni Ni Ni Se Nb Se Se Nb Se Se Nb Se Se Nb Se Se Nb Se Se Nb Se Se Nb Se Se Nb Se Se Nb Se Se Nb Se Se Nb Se Se Nb Se Se Nb Se Se Nb Se", "substrate_atoms": 72, "positions_from_the_learned_potential_A": [[-5.25, 3.03, 6.69], [-3.95, 0.75, 6.74], [-2.62, 3.05, 6.74], [-1.3, 0.75, 6.74], [-2.62, 1.52, 8.81], [-3.86, 3.83, 8.8], [-5.25, 1.43, 8.79], [-6.64, 3.83, 8.79], [-5.25, 3.03, 10.92], [-4.03, 0.7, 10.93], [-2.62, 3.14, 10.93], [-1.22, 0.7, 10.93], [-2.62, 1.52, 13.07], [-3.84, 3.85, 13.05], [-5.25, 1.4, 13.05], [-6.65, 3.85, 13.05], [-5.26, 3.02, 15.14], [-4.07, 0.66, 15.18], [-2.64, 3.2, 15.18], [-1.16, 0.69, 15.18], [-2.62, 1.51, 17.16], [-3.96, 3.78, 17.25], [-5.26, 1.37, 17.25], [-6.56, 3.8, 17.25], [-7.87, -1.51, 6.69], [-6.58, 5.29, 6.74], [-5.25, -1.49, 6.74], [-3.92, 5.3, 6.74], [-5.25, -3.03, 8.81], [-6.48, -0.71, 8.8], [-7.87, -3.12, 8.79], [-1.39, 3.83, 8.79], [-7.87, -1.52, 10.92], [-6.66, -3.84, 10.93], [-5.25, -1.4, 10.93], [-3.84, 5.25, 10.93], [-5.25, 6.06, 13.06], [-6.46, -0.7, 13.05], [-7.87, -3.14, 13.05], [-1.41, 3.85, 13.05], [-0.0, 3.05, 15.13], [-6.61, 5.27, 15.22], [-5.26, -1.46, 15.23], [-3.88, 5.28, 15.22], [-5.25, -3.03, 17.44], [-6.56, -0.76, 17.25], [-7.87, -3.01, 17.25], [-1.44, 3.87, 17.24], [-2.62, -1.51, 6.69], [-1.33, 5.29, 6.74], [-0.0, 7.6, 6.74], [-6.54, 0.75, 6.74], [-0.0, 6.06, 8.81], [-1.24, -0.71, 8.8], [-2.62, 5.97, 8.79], [-4.01, -0.71, 8.79], [-2.62, 7.58, 10.92], [-1.41, 5.25, 10.93], [-7.87, 3.14, 10.93], [-6.47, 0.7, 10.93], [-7.87, 1.51, 13.05], [-1.21, 8.39, 13.05], [-2.63, 5.95, 13.05], [-4.04, -0.71, 13.05], [-2.61, 7.57, 15.13], [-1.37, 5.29, 15.21], [-7.85, 3.09, 15.21], [-6.52, 0.71, 15.21], [-0.0, 6.06, 17.46], [-1.18, 8.4, 17.24], [-2.63, 6.06, 17.24], [-3.92, -0.78, 17.25], [-1.88, 6.72, 29.15], [-2.26, -0.42, 27.47], [-1.89, 6.72, 25.81], [-0.33, 8.0, 22.85], [-2.26, -0.48, 21.31], [-0.43, 8.05, 19.48], [-6.38, 2.82, 29.15], [-6.76, 4.77, 27.47], [-6.39, 2.82, 25.81], [-4.88, 4.18, 22.87], [-6.73, 4.76, 21.16], [-4.84, 4.04, 19.46], [-7.51, -0.42, 29.15], [-0.01, 6.07, 27.47], [-7.51, -0.42, 25.81], [-6.06, 0.83, 22.86], [-0.01, 6.07, 21.14], [-5.96, 0.88, 19.48], [-3.01, 3.47, 29.15], [-3.39, 5.42, 27.47], [-3.01, 3.47, 25.81], [-1.53, 4.84, 22.85], [-3.4, 5.45, 21.16], [-1.53, 4.72, 19.47], [-4.13, 0.23, 29.15], [-4.51, 2.17, 27.47], [-4.14, 0.23, 25.81], [-2.64, 1.53, 22.93], [-4.57, 2.19, 21.3], [-2.64, 1.52, 19.79], [-5.26, -3.02, 29.15], [-5.64, -1.07, 27.47], [-5.26, -3.02, 25.81], [-3.82, -1.74, 22.87], [-5.67, -1.1, 21.17], [-3.72, -1.64, 19.47], [-0.76, 0.88, 29.15], [-1.14, 2.82, 27.47], [-0.76, 0.88, 25.81], [-7.1, -2.41, 22.87], [-1.09, 2.86, 21.3], [-7.23, -2.38, 19.46]], "relaxed_positions_A": [[-5.25, 3.03, 6.69], [-3.95, 0.75, 6.74], [-2.62, 3.05, 6.74], [-1.3, 0.75, 6.74], [-2.62, 1.52, 8.81], [-3.86, 3.83, 8.8], [-5.25, 1.43, 8.79], [-6.64, 3.83, 8.79], [-5.25, 3.03, 10.92], [-4.03, 0.7, 10.93], [-2.62, 3.14, 10.93], [-1.22, 0.7, 10.93], [-2.62, 1.52, 13.06], [-3.84, 3.84, 13.05], [-5.25, 1.4, 13.05], [-6.65, 3.84, 13.05], [-5.25, 3.02, 15.13], [-4.07, 0.66, 15.18], [-2.64, 3.2, 15.18], [-1.16, 0.68, 15.18], [-2.62, 1.51, 17.15], [-3.94, 3.79, 17.24], [-5.26, 1.39, 17.23], [-6.54, 3.79, 17.25], [-7.87, -1.51, 6.69], [-6.58, 5.29, 6.74], [-5.25, -1.49, 6.74], [-3.92, 5.3, 6.74], [-5.25, -3.03, 8.81], [-6.48, -0.71, 8.8], [-7.87, -3.12, 8.79], [-1.39, 3.83, 8.79], [-7.87, -1.52, 10.92], [-6.66, -3.84, 10.93], [-5.25, -1.4, 10.93], [-3.84, 5.25, 10.93], [-5.25, 6.06, 13.06], [-6.47, -0.7, 13.06], [-7.87, -3.14, 13.05], [-1.41, 3.84, 13.05], [-0.0, 3.04, 15.14], [-6.6, 5.26, 15.22], [-5.26, -1.46, 15.22], [-3.88, 5.29, 15.22], [-5.25, -3.03, 17.41], [-6.57, -0.77, 17.26], [-7.87, -3.03, 17.24], [-1.41, 3.86, 17.23], [-2.62, -1.51, 6.69], [-1.33, 5.29, 6.74], [-0.0, 7.6, 6.74], [-6.54, 0.75, 6.74], [-0.0, 6.06, 8.81], [-1.24, -0.71, 8.8], [-2.62, 5.97, 8.79], [-4.01, -0.71, 8.79], [-2.62, 7.58, 10.92], [-1.41, 5.25, 10.93], [-7.87, 3.14, 10.93], [-6.47, 0.7, 10.93], [-7.87, 1.52, 13.06], [-1.21, 8.39, 13.05], [-2.62, 5.95, 13.05], [-4.03, -0.71, 13.05], [-2.61, 7.57, 15.13], [-1.37, 5.3, 15.21], [-7.84, 3.08, 15.21], [-6.52, 0.71, 15.21], [-0.0, 6.06, 17.45], [-1.19, 8.39, 17.23], [-2.63, 6.07, 17.25], [-3.93, -0.77, 17.24], [-1.83, 6.71, 29.18], [-2.21, -0.44, 27.5], [-1.83, 6.71, 25.84], [-0.32, 8.0, 22.81], [-2.27, -0.48, 21.29], [-0.44, 8.05, 19.47], [-6.33, 2.81, 29.18], [-6.71, 4.76, 27.5], [-6.33, 2.81, 25.84], [-4.88, 4.16, 22.83], [-6.72, 4.77, 21.12], [-4.84, 4.02, 19.42], [-7.45, -0.43, 29.18], [0.04, 6.06, 27.5], [-7.46, -0.43, 25.84], [-6.06, 0.82, 22.82], [-0.01, 6.07, 21.11], [-5.96, 0.88, 19.46], [-2.96, 3.46, 29.18], [-3.33, 5.41, 27.5], [-2.96, 3.46, 25.84], [-1.54, 4.83, 22.81], [-3.43, 5.45, 21.12], [-1.52, 4.71, 19.47], [-4.08, 0.22, 29.18], [-4.46, 2.16, 27.5], [-4.08, 0.22, 25.84], [-2.64, 1.52, 22.92], [-4.57, 2.18, 21.28], [-2.64, 1.52, 19.77], [-5.2, -3.03, 29.18], [-5.58, -1.09, 27.5], [-5.21, -3.03, 25.84], [-3.81, -1.75, 22.84], [-5.65, -1.12, 21.13], [-3.71, -1.63, 19.43], [-0.71, 0.86, 29.18], [-1.08, 2.81, 27.5], [-0.71, 0.86, 25.84], [-7.1, -2.41, 22.83], [-1.1, 2.85, 21.28], [-7.24, -2.38, 19.42]], "largest_force_eV_per_A": 0.016}, "run_times": ["structure search with the learned potential PET-MAD and D3 (114 atoms): 160 s on 16 vCPUs (AMD EPYC).", "r²SCAN+rVV10 relaxation of a slab in our DFT code, 3 runs (42 to 114 atoms): 66 to 330 s each on 16 vCPUs (Intel Xeon).", "r²SCAN+rVV10 single point of a slab in our DFT code, 3 runs (42 to 114 atoms): 44 to 575 s each on 16 vCPUs (Intel Xeon)."]}